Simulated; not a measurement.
{"formula": "Ti2GeSi3", "space_group": "C222_1", "property": "orbital make-up of the electronic states", "method": {"name": "r²SCAN, with Löwdin's projections of the states", "program": "our DFT code", "known_error": "In our tests on 61 crystals, our DFT code and VASP agreed within 0.05 eV on a centre and 1 point on a share nine times in ten, but another choice of orbitals often changes a share by 10 to 60% of itself, and typically moves a centre by 0.1 eV, or by 0.3 for an early metal's d and 0.7 for a metal's p."}, "notes": ["Our DFT code projects the states on free atoms' orbitals, made orthogonal by Löwdin's method, and our own script averages over energy, so counts and shares are approximate.", "A shell's centre is the mean energy of the middle 80% of its filled states, over all its element's atoms, and its marks are the means around their 10% and 90% points. Its count includes its share of the bonds, so a formally empty shell has one too.", "Energies are from the Fermi level, and states are counted down to −17 eV. A shell may have gaps between its marks, so its centre is a mean and needn't be a level. Weight in a distant band can pull a mark far out, and the centre too.", "Densities of states are of both spins, and are converged to about 5%, except beside narrow peaks and in dips. Those at the Fermi level are averaged over about 0.1 eV, so beside a steep edge they take in its tail.", "The rest of the states lies in shells that aren't named, such as most elements' outer s, or in no orbital, as between the atoms. Most metals' empty p shells aren't projected on, so their neighbours' counts and shares take in part of that weight."], "structure": {"cell": {"a": 4.843, "b": 8.335, "c": 8.581}, "sites": [["Ti", "4a", 0.2472, 0, 0], ["Ti", "4b", 0, 0.751, 0.25], ["Ge", "4b", 0, 0.4146, 0.25], ["Si", "4b", 0, 0.0873, 0.25], ["Si", "8c", 0.244, 0.1638, 0.4968]], "relaxed_in": "r²SCAN", "starting_structure": "an ordered model of a disordered alloy, made by putting other elements into a structure from the Materials Project or the Crystallography Open Database and relaxing it with the learned potential PET-OMat"}, "values": {"filled_shells": {"Ti 3d": {"electrons_per_atom": 3.1, "centre_eV": -1.86, "lower_mark_eV": -6.0, "upper_mark_eV": -0.4}, "Ge 4s": {"electrons_per_atom": 1.4, "centre_eV": -8.68, "lower_mark_eV": -12.0, "upper_mark_eV": -3.3}, "Ge 4p": {"electrons_per_atom": 2.8, "centre_eV": -4.02, "lower_mark_eV": -9.3, "upper_mark_eV": -1.1}, "Si 3p": {"electrons_per_atom": 2.8, "centre_eV": -3.94, "lower_mark_eV": -9.3, "upper_mark_eV": -1.1}}, "states_at_the_fermi_level_per_eV_per_atom": 0.36, "mean_states_per_eV_per_atom_in_ranges_from_the_fermi_level": {"−1.5 to 0 eV": 0.59, "−0.3 to 0 eV": 0.39, "0 to 0.3 eV": 0.29, "0 to 1.5 eV": 0.4}, "shares_at_the_fermi_level_percent": {"Ti 3d": 70, "Si 3p": 17, "Ge 4p": 6, "Ge 4s": 1, "the rest": 6}, "states_at_the_fermi_level_per_eV_per_atom_of_its_element": {"Ti 3d": 0.75, "Ge 4s": 0.013, "Ge 4p": 0.13, "Si 3p": 0.12}}, "ground_state": {"method": "r²SCAN", "program": "our DFT code", "energy_above_hull_meV_per_atom": 65, "magnetic_order": "none"}, "notes_on_the_results": {"notes": ["Within 1.5 eV of the Fermi level the density of states, per eV and atom and averaged over about 0.1 eV, is highest (0.86) at −1.15 eV. Within 1.5 eV of the Fermi level it is lowest (0.21) at +0.45 eV."]}, "run_times": {"this_property": ["Our DFT code, r²SCAN single point with density of states (12 atoms, 324 k-points, 2,048-point k-mesh for the density of states): 61 s on 16 vCPUs (Intel Xeon)."]}}